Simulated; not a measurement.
{"formula": "Mg5CdS6", "space_group": "C2/m", "property": "dielectric response", "method": {"name": "r²SCAN perturbation theory, at 0 K", "program": "dft", "known_error": "In our tests against measurements, in r²SCAN, electronic permittivities of main-group and closed-shell compounds were typically 4% too high (65 crystals), and static ones under 20 were 4% off (85, mostly measured at room temperature)."}, "notes": ["The indices and the reflectance, at normal incidence, hold well below the gap and above the vibrations, and the polarisability is by Clausius and Mossotti's relation. A single permittivity is a mean over directions, and the single index and the reflectance follow from the mean electronic permittivity. The principal indices are listed lowest first, and the birefringence is their spread.", "Tensors have x along a and y in the plane of a and b, and a Born tensor is that of the atom at its site's listed position, with a row for each direction of the field. An element's sites are numbered in the structure's order.", "The listed frequencies are harmonic, at Γ and transverse, with each degenerate set given once. Stability away from Γ wasn't calculated.", "The remaining notes are on the crystal's structure and ground state.", "The gap in r²SCAN is typically 20 to 30% too narrow, by our tests."], "caution": "Some of these results are doubtful; see the notes after them.", "structure": {"cell": {"a": 6.436, "b": 11.143, "c": 6.434, "beta": 109.52}, "sites": [["Mg", "2a", 0, 0, 0], ["Mg", "4g", 0, 0.3349, 0], ["Mg", "4h", 0, 0.1674, 0.5], ["Cd", "2d", 0, 0.5, 0.5], ["S", "4i", 0.244, 0, 0.7561], ["S", "8j", 0.2448, 0.1704, 0.2466]], "relaxed_in": "r²SCAN", "starting_structure": "a calculated one from the Alexandria database"}, "values": {"static_permittivity": 16.7, "electronic_permittivity": 5.28, "ionic_permittivity": 11.4, "refractive_index": 2.3, "principal_refractive_indices": [2.295, 2.299, 2.3], "birefringence": 0.005, "reflectance_below_the_gap": 0.155, "electronic_polarisability_Å3_per_formula_unit": 30.5, "static_permittivity_tensor": [[16.7, 0, -0.1], [0, 16.6, 0], [-0.1, 0, 16.8]], "electronic_permittivity_tensor": [[5.27, 0, 0.01], [0, 5.29, 0], [0.01, 0, 5.28]], "born_charges_e": [{"site": "Mg1", "mean": 2.38, "tensor": [[2.44, 0, -0.05], [0, 2.27, 0], [-0.07, 0, 2.44]]}, {"site": "Mg2", "mean": 2.39, "tensor": [[2.32, 0, 0.04], [0, 2.41, 0], [0.04, 0, 2.45]]}, {"site": "Mg3", "mean": 2.32, "tensor": [[2.36, 0, -0.01], [0, 2.36, 0], [-0.01, 0, 2.25]]}, {"site": "Cd", "mean": 2.58, "tensor": [[2.59, 0, 0.01], [0, 2.6, 0], [0.02, 0, 2.55]]}, {"site": "S1", "mean": -2.39, "tensor": [[-2.44, 0, 0.08], [0, -2.35, 0], [0.08, 0, -2.38]]}, {"site": "S2", "mean": -2.4, "tensor": [[-2.38, 0.07, -0.04], [0.02, -2.43, 0.07], [-0.05, 0.07, -2.41]]}], "infrared_active_frequencies_cm-1": [103, 109, 110, 170, 186, 193, 200, 208, 212, 213, 222, 240, 243, 259, 272, 289, 291, 338], "permittivity_that_each_adds": [0.47, 0.41, 0.35, 0.08, 0.13, 0.2, 0.29, 0.68, 2.06, 1.33, 3.14, 1.24, 0.73, 0.08, 0.0, 0.03, 0.14, 0.05], "other_optical_frequencies_cm-1": [166, 167, 167, 175, 179, 180, 220, 223, 249, 256, 263, 271, 274, 284, 309], "highest_polar_longitudinal_frequency_cm-1": 391}, "ground_state": {"method": "r²SCAN", "program": "dft", "energy_above_hull_meV_per_atom": 26, "magnetic_order": "none"}, "notes_on_the_results": {"notes": ["The k-mesh may be coarse for the vibrations. It wasn't refined further, since a small error in their forces would change the static permittivity by under 4%.", "Of the 11.4 that the ions add to the mean permittivity, 3.14 comes from the vibration at 222 cm⁻¹ (kinetic energy 59% Mg and 41% S), 2.06 from that at 212 cm⁻¹ (63% Mg and 36% S) and 1.33 from that at 213 cm⁻¹ (62% Mg and 35% S). The lowest vibration that adds 0.1 or more is at 103 cm⁻¹ (66% Cd, 20% S and 13% Mg), and adds 0.47. The polar vibrations' mean frequency, weighted by what each adds and taken over inverse squares, is 189 cm⁻¹.", "The lowest optical vibration's kinetic energy is 66% Cd, 20% S and 13% Mg, and the highest one's 96% Mg.", "The structure's symmetry forbids piezoelectricity."]}, "run_times": {"this_property": ["r²SCAN DFPT Γ-point phonons, permittivity and Born charges with their ground state (12 atoms, 80 k-points, further k-points of its own for the field's response): 46 s on 16 vCPUs (AMD EPYC)."]}}